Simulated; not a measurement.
{"formula": "Ba2ZnUO6", "space_group": "Fm-3m", "property": "orbital make-up of the electronic states", "method": {"name": "r²SCAN, with Löwdin's projections of the states", "program": "our DFT code", "known_error": "In our tests on 61 crystals, our DFT code and VASP agreed within 0.05 eV on a centre and 1 point on a share nine times in ten, but another choice of orbitals often changes a share by 10 to 60% of itself, and typically moves a centre by 0.1 eV, or by 0.3 for an early metal's d and 0.7 for a metal's p."}, "notes": ["Our DFT code projects the states on free atoms' orbitals, made orthogonal by Löwdin's method, and our own script averages over energy, so counts and shares are approximate.", "A shell's centre is the mean energy of the middle 80% of its filled states, over all its element's atoms, and its marks are the means around their 10% and 90% points. Its count includes its share of the bonds, so a formally empty shell has one too.", "What a shell has below the lowest energy that is counted, as in the 2s bands of N, O and F, is left out, so its count can be short.", "In our tests against measurement (in arXiv:1505.05245 and arXiv:2007.11150), r²SCAN put the d states of Zn and Cd 1.6 to 3.2 eV too high.", "Energies are from the valence-band top, and states are counted down to −12 eV, or −17 for Ba 5p and Zn 3d. A shell may have gaps between its marks, so its centre is a mean and needn't be a level. Weight in a distant band can pull a mark far out, and the centre too.", "In reality the 5f states of U are much changed by spin–orbit coupling and by correlation, which are left out, so their figures are only a rough guide.", "The shares of the highest filled and the lowest empty state are means over any states that are degenerate with them. Those within 0.3 eV can differ, since a flatter band nearby can outweigh that state.", "The rest of the states lies in shells that aren't named, such as most elements' outer s, or in no orbital, as between the atoms. Most metals' empty p shells aren't projected on, so their neighbours' counts and shares take in part of that weight.", "The empty d shell of Ba is projected on for the shares, and not for the counts.", "The d shells of Ba and U are wide enough to take in part of the neighbours' states, so their weight in the filled states can be too high.", "These states are calculated without spin–orbit coupling, which would split Ba 5p.", "The remaining notes are on the crystal's structure and ground state.", "Where empty 5f levels set the gap, that in r²SCAN can be far narrower than a hybrid functional's, and we haven't tested it against measurement.", "With spin–orbit coupling a gap in r²SCAN is usually too narrow, so it needn't be nearer the real one than the gap without."], "structure": {"cell": {"a": 8.398}, "sites": [["Ba", "8c", 0.25, 0.25, 0.25], ["Zn", "4a", 0, 0, 0], ["U", "4b", 0.5, 0.5, 0.5], ["O", "24e", 0.2523, 0, 0]], "relaxed_in": "r²SCAN", "starting_structure": "a calculated one from the Materials Project"}, "values": {"filled_shells": {"Ba 5p": {"electrons_per_atom": 5.9, "centre_eV": -11.18, "lower_mark_eV": -11.4, "upper_mark_eV": -10.4}, "Zn 3d": {"electrons_per_atom": 9.9, "centre_eV": -4.51, "lower_mark_eV": -5.1, "upper_mark_eV": -2.3}, "U 6d": {"electrons_per_atom": 1.9, "centre_eV": -3.36, "lower_mark_eV": -7.5, "upper_mark_eV": -2.4}, "U 5f": {"electrons_per_atom": 2.5, "centre_eV": -2.09, "lower_mark_eV": -3.4, "upper_mark_eV": -0.5}, "O 2p": {"electrons_per_atom": 4.9, "centre_eV": -2.19, "lower_mark_eV": -4.3, "upper_mark_eV": -0.6}}, "shares_within_0.3_eV_of_the_valence_band_top_percent": {"O 2p": 73, "U 5f": 11, "Zn 3d": 8, "the rest": 8}, "shares_within_0.3_eV_of_the_conduction_band_bottom_percent": {"U 5f": 98, "Ba 5d": 1, "the rest": 1}, "shares_of_the_highest_filled_state_percent": {"O 2p": 71, "U 5f": 13, "Zn 3d": 8, "the rest": 8}, "shares_of_the_lowest_empty_state_percent": {"U 5f": 98, "Ba 5d": 1, "the rest": 1}}, "ground_state": {"method": "r²SCAN", "program": "our DFT code", "energy_above_hull_meV_per_atom": 5, "magnetic_order": "none"}, "notes_on_the_results": {"notes": ["The highest energy at which Ba 5p holds most of the states is −10.95 eV, and the next band begins 5.55 eV above that."]}, "run_times": {"this_property": ["Our DFT code, r²SCAN single point with density of states, 2 runs (10 atoms, 5×5×5 k-mesh, 12×12×12 k-mesh for the density of states): 7 to 8 s each on 16 vCPUs (AMD EPYC).", "Of these, the runs added for the analysis of the shells (methods run: r²SCAN) used 2.1 vCPU-minutes.", "Of these, the runs added for the analysis of the band edges (methods run: r²SCAN) used 1.9 vCPU-minutes.", "A calculation may also rest on runs that weren't added for it."]}}